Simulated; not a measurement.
{"formula": "Nb3Rh2In3", "space_group": "P-62m", "property": "optical response and colour of a metal", "method": {"name": "r²SCAN", "program": "dft", "known_error": "In our tests on 21 metals, its reflectance near 633 nm missed the measured one by 4 percentage points in the median, but by 19 to 28 in copper, TiN and AuAl₂, and in an earlier test by 38 in VN."}, "notes": ["The spectrum is that of independent particles, without local fields or spin–orbit coupling. The free electrons' damping isn't calculated, but taken as 0.1 eV. The transitions between bands are smeared by 0.1 eV, and their lifetimes, which would smooth peaks and dips, are left out.", "A reflectance is a flat surface's at normal incidence, and the colour is that of its mirror reflection in daylight. They and ε are means over polarisations. The film is free-standing and has that mean ε, and the sunlight is AM1.5G. The sphere is far smaller than the wavelength, and a value for a range is a mean over photon energy.", "The lowest plasmon is taken as the first energy at which ε₁ rises through zero with an ε₂ under 2, or under 5 if that zero is sharp. The strongest peak of energy loss can lie far higher. Over 8 eV ε₁ often grazes zero, so the plasmon can be many eV wide, and another zero could have counted. Its energy hasn't been tested against measurement."], "values": {"unscreened_plasma_energy_of_free_electrons_eV": 3.09, "least_unscreened_plasma_energy_over_polarisations_eV": 2.73, "polarisation_of_plasmon_and_onset": "along c", "lowest_plasmon_eV": 14.23, "interband_onset_eV": null, "reflectance_percent": {"450 nm": 51, "550 nm": 55, "633 nm": 57, "650 nm": 58}, "permittivity_at_633_nm": {"ε1": -1.7, "ε2": 23}, "interband_ε2": {"0.5 eV": 53, "0.75 eV": 64, "1 eV": 60, "1.25 eV": 45, "1.5 eV": 36, "2 eV": 23, "3 eV": 18, "5 eV": 13}, "plasmonic_quality_−ε1/ε2_at_633_nm": 0.07, "colour_CIELAB": {"L*": 79, "a*": 2, "b*": 3, "C*": 4}, "sunlight_absorbed_by_an_opaque_piece_percent": 40, "daylight_through_a_10_nm_film_percent": 21, "width_of_hyperbolic_range_eV": 0.0, "absorption_of_a_small_sphere_in_water_um2_per_um3": {"400 to 700 nm": 12, "700 to 1350 nm": 3.7}, "mean_interband_ε2_from_800_to_2500_nm": 52}, "structure": {"cell": {"a": 7.543, "c": 2.955}, "sites": [["Nb", "3f", 0.4001, 0, 0], ["Rh", "2d", "1/3", "2/3", 0.5], ["In", "3g", 0.7592, 0, 0.5]], "relaxed_in": "r²SCAN", "starting_structure": "a calculated one from the Alexandria database"}, "ground_state": {"method": "r²SCAN", "program": "dft", "energy_above_hull_meV_per_atom": 76, "magnetic_order": "none"}, "notes_on_the_results": {"notes": ["The free electrons' plasma energy is 3.09 eV (2.7 across c and 3.7 along c). The plasmon is given for light polarised along c, where the crystal conducts best. That polarisation's ε₁ first rises through zero at 0.36 eV, but with an ε₂ of 103 that is too damped to count as a plasmon. The lowest zero that is sharp, or has little loss, is the plasmon at 14.23 eV.", "Up to 8 eV, the mean ε₂ of the transitions between bands has a local peak of 66 at 0.8 eV. For light polarised along c, the ε₂ of the transitions between bands is already over 1 at 0.3 eV, the lowest energy that is looked at, so no onset is given. A clear window, in which it stays under 1 just above the plasmon, is looked for only where the plasmon lies under 5 eV.", "At 633 nm, by axis, ε is 0.86 + 21i across c and −6.9 + 28i along c. Depending on the polarisation, it reflects 54% across c and 64% along c, a contrast of 9 points by the unrounded values.", "The absorption of a small sphere of it in water has no strong, clear peak between 0.5 and 5 eV, but rises to 40 μm² per μm³ by 5 eV. The sphere's plasmon needs ε₁ near −3.5 and a small ε₂.", "From 1.91 eV to 3.17 eV, ε₁ is negative for one polarisation and positive for another, and that is the widest of several such stretches. But to count as hyperbolic it has to be larger in size than ε₂ in both, and no such range is 0.05 eV wide. Within that stretch it comes nearest at 2.92 eV, where ε is 2.2 + 19i across c and −2.0 + 18i along c."]}, "run_times": {"this_property": ["r²SCAN single point with independent-particle optics (8 atoms, 540 k-points, 126 bands, k·p interpolation between the k-points): 76 s on 4 vCPUs (AMD EPYC)."]}}